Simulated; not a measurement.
{"material": "amorphous B₀.₈Mg₀.₂O₁.₂N₀.₁₃ on GaN", "family": "amorphous insulators on GaN and silicon carbide", "design": {"channel": "GaN", "host": "B", "guest": "Mg", "share": 0.2, "nitrogen": 0.1}, "what": "one periodic stack of amorphous B₀.₈Mg₀.₂O₁.₂N₀.₁₃ and GaN(0001), with two interfaces", "formula": "Ga120Mg12B49H18N129O81", "method": "Quenched from the melt with the learned potential PET-MAD, and partly relaxed in r²SCAN with the channel's inner planes held. The barriers use this stack's line-up, HSE06 edges for the channel, and dielectric-dependent PBE0 edges for the vibrating glass. The channel is two mirrored halves, whose backs are capped with hydrogen and face each other across a gap.", "check_against_measurements": {"summary": "Barriers for holes were compared with 18 photoemission values from three groups, mostly of simple oxides on GaN. A change of insulator within one group's values was 0.63 eV off, against 1.03 eV for predicting no change, but among the metal oxides alone it was hardly better than predicting no change. Barriers for electrons failed the same check (1.6 eV off, no better than no change), and oxynitrides, the interface's own dipole and the other properties are unchecked.", "properties": {"barrier for holes": {"bar": "missed, with an error in a change of 0.63 eV, where 0.5 was allowed and predicting no change gives 1.03", "least_change_taken_as_resolved": "0.65 eV"}}, "failed": {"barrier for electrons": "an error in a change of 1.63 eV, against a bar of 0.50 and 1.60 for predicting no change"}}, "known_limit": "Against 12 measured cases on GaN and SiC, ten of this method's conduction edges were within about 0.8 eV, as often high as low. MgO's was about 3 eV too low, and that of an oxide of Al and Ti 1.5 eV too high. So a change in the barrier for electrons between insulators was no better than predicting none.", "caveats": ["By our own rule, a cell is partly crystallised if its cations' strongest Bragg peak is over half a perfect crystal's. Glassy ones have 0.15 to 0.4 of it, and some lie between.", "The hybrid's gaps of these glasses can miss those of real films by about 2 eV either way. Silica's is 9.9 eV against a measured 8.9 (Afanas'ev and Stesmans, 2000), and MgO's barriers on GaN are 2.3 eV for holes and 0.1 for electrons, against a measured 1.2 and 2.8 (Supardan and colleagues, 2019)."], "quench_ps": 13.8, "partly_crystallised": false, "strongest_bragg_peak_of_the_cations": 0.141, "barriers_ev": {"electrons": 3.421, "holes": 1.66}, "r2scan_gap_at_one_k_point_ev": 0.798, "largest_force_left_ev_angstrom": 0.201, "structure_from_learned_potential": {"lattice_angstrom": [[9.567, 5.524, 0.0], [-9.567, 5.524, 0.0], [0.0, 0.0, 48.874]], "sites_fractional": [["Ga", 0.9909, 0.4933, 0.572], ["Ga", 0.1672, 0.8277, 0.5732], ["Ga", 0.9989, 0.9931, 0.5751], ["Ga", 0.1579, 0.3286, 0.5744], ["Ga", 0.3265, 0.6633, 0.574], ["Ga", 0.3248, 0.1618, 0.5718], ["Ga", 0.4982, 0.4939, 0.5738], ["Ga", 0.6596, 0.8258, 0.5752], ["Ga", 0.5011, 0.9972, 0.5753], ["Ga", 0.6616, 0.3323, 0.5733], ["Ga", 0.8358, 0.671, 0.5739], ["Ga", 0.8378, 0.1635, 0.573], ["N", 0.1607, 0.6587, 0.5599], ["N", 0.3338, 0.9973, 0.5613], ["N", 0.1591, 0.1642, 0.5608], ["N", 0.3307, 0.4964, 0.5629], ["N", 0.4943, 0.8289, 0.5615], ["N", 0.4926, 0.3272, 0.5597], ["N", 0.6635, 0.6615, 0.5614], ["N", 0.8286, 0.9885, 0.5614], ["N", 0.6686, 0.1663, 0.5622], ["N", 0.8259, 0.4997, 0.5606], ["N", 0.0032, 0.8304, 0.5597], ["N", 0.9986, 0.3326, 0.5594], ["Ga", 0.1659, 0.6657, 0.5204], ["Ga", 0.3337, 0.9992, 0.5211], ["Ga", 0.1649, 0.1662, 0.5209], ["Ga", 0.3329, 0.4994, 0.5216], ["Ga", 0.4996, 0.8331, 0.5213], ["Ga", 0.4992, 0.3329, 0.5203], ["Ga", 0.6667, 0.6663, 0.5213], ["Ga", 0.8328, 0.9976, 0.5214], ["Ga", 0.6671, 0.1666, 0.5215], ["Ga", 0.8322, 0.5005, 0.5208], ["Ga", 0.0005, 0.8331, 0.5206], ["Ga", 0.0002, 0.3334, 0.5202], ["N", 0.0, 0.5, 0.5078], ["N", 0.1667, 0.8333, 0.5078], ["N", 0.0, 0.0, 0.5078], ["N", 0.1667, 0.3333, 0.5078], ["N", 0.3333, 0.6667, 0.5078], ["N", 0.3333, 0.1667, 0.5078], ["N", 0.5, 0.5, 0.5078], ["N", 0.6667, 0.8333, 0.5078], ["N", 0.5, 0.0, 0.5078], ["N", 0.6667, 0.3333, 0.5078], ["N", 0.8333, 0.6667, 0.5078], ["N", 0.8333, 0.1667, 0.5078], ["Ga", 0.0, 0.5, 0.4678], ["Ga", 0.1667, 0.8333, 0.4678], ["Ga", 0.0, 0.0, 0.4678], ["Ga", 0.1667, 0.3333, 0.4678], ["Ga", 0.3333, 0.6667, 0.4678], ["Ga", 0.3333, 0.1667, 0.4678], ["Ga", 0.5, 0.5, 0.4678], ["Ga", 0.6667, 0.8333, 0.4678], ["Ga", 0.5, 0.0, 0.4678], ["Ga", 0.6667, 0.3333, 0.4678], ["Ga", 0.8333, 0.6667, 0.4678], ["Ga", 0.8333, 0.1667, 0.4678], ["N", 0.1667, 0.6667, 0.4547], ["N", 0.3333, 1.0, 0.4547], ["N", 0.1667, 0.1667, 0.4547], ["N", 0.3333, 0.5, 0.4547], ["N", 0.5, 0.8333, 0.4547], ["N", 0.5, 0.3333, 0.4547], ["N", 0.6667, 0.6667, 0.4547], ["N", 0.8333, 1.0, 0.4547], ["N", 0.6667, 0.1667, 0.4547], ["N", 0.8333, 0.5, 0.4547], ["N", 0.0, 0.8333, 0.4547], ["N", 1.0, 0.3333, 0.4547], ["Ga", 0.1667, 0.6667, 0.4147], ["Ga", 0.3333, 1.0, 0.4147], ["Ga", 0.1667, 0.1667, 0.4147], ["Ga", 0.3333, 0.5, 0.4147], ["Ga", 0.5, 0.8333, 0.4147], ["Ga", 0.5, 0.3333, 0.4147], ["Ga", 0.6667, 0.6667, 0.4147], ["Ga", 0.8333, 1.0, 0.4147], ["Ga", 0.6667, 0.1667, 0.4147], ["Ga", 0.8333, 0.5, 0.4147], ["Ga", 0.0, 0.8333, 0.4147], ["Ga", 1.0, 0.3333, 0.4147], ["N", 0.0, 0.5, 0.4016], ["N", 0.1667, 0.8333, 0.4016], ["N", 0.0, 0.0, 0.4016], ["N", 0.1667, 0.3333, 0.4016], ["N", 0.3333, 0.6667, 0.4016], ["N", 0.3333, 0.1667, 0.4016], ["N", 0.5, 0.5, 0.4016], ["N", 0.6667, 0.8333, 0.4016], ["N", 0.5, 0.0, 0.4016], ["N", 0.6667, 0.3333, 0.4016], ["N", 0.8333, 0.6667, 0.4016], ["N", 0.8333, 0.1667, 0.4016], ["Ga", 0.0, 0.5, 0.3615], ["Ga", 0.1667, 0.8333, 0.3615], ["Ga", 0.0, 0.0, 0.3615], ["Ga", 0.1667, 0.3333, 0.3615], ["Ga", 0.3333, 0.6667, 0.3615], ["Ga", 0.3333, 0.1667, 0.3615], ["Ga", 0.5, 0.5, 0.3615], ["Ga", 0.6667, 0.8333, 0.3615], ["Ga", 0.5, 0.0, 0.3615], ["Ga", 0.6667, 0.3333, 0.3615], ["Ga", 0.8333, 0.6667, 0.3615], ["Ga", 0.8333, 0.1667, 0.3615], ["N", 0.1667, 0.6667, 0.3484], ["N", 0.3333, 1.0, 0.3484], ["N", 0.1667, 0.1667, 0.3484], ["N", 0.3333, 0.5, 0.3484], ["N", 0.5, 0.8333, 0.3484], ["N", 0.5, 0.3333, 0.3484], ["N", 0.6667, 0.6667, 0.3484], ["N", 0.8333, 1.0, 0.3484], ["N", 0.6667, 0.1667, 0.3484], ["N", 0.8333, 0.5, 0.3484], ["N", 0.0, 0.8333, 0.3484], ["N", 1.0, 0.3333, 0.3484], ["H", 0.3333, 1.0, 0.3276], ["H", 0.1667, 0.1667, 0.3276], ["H", 0.3333, 0.5, 0.3276], ["H", 0.5, 0.8333, 0.3276], ["H", 0.6667, 0.6667, 0.3276], ["H", 0.6667, 0.1667, 0.3276], ["H", 0.8333, 0.5, 0.3276], ["H", 0.0, 0.8333, 0.3276], ["H", 1.0, 0.3333, 0.3276], ["Ga", 0.9954, 0.5134, 0.0009], ["Ga", 0.1501, 0.8206, 0.0018], ["Ga", 0.0072, 0.0083, 0.9999], ["Ga", 0.1686, 0.3403, 0.0006], ["Ga", 0.336, 0.6621, 0.9988], ["Ga", 0.3291, 0.1607, 0.9989], ["Ga", 0.503, 0.4992, 0.0004], ["Ga", 0.6748, 0.8359, 0.9973], ["Ga", 0.5002, 0.0037, 0.0025], ["Ga", 0.6653, 0.3347, 0.0021], ["Ga", 0.8466, 0.6702, 0.002], ["Ga", 0.8287, 0.1681, 0.9996], ["N", 0.1722, 0.6659, 0.013], ["N", 0.325, 0.9897, 0.013], ["N", 0.1702, 0.1742, 0.0132], ["N", 0.3392, 0.5021, 0.0141], ["N", 0.5038, 0.8339, 0.0104], ["N", 0.4953, 0.3278, 0.0128], ["N", 0.6738, 0.6688, 0.0118], ["N", 0.8373, 0.0048, 0.0117], ["N", 0.665, 0.1669, 0.0155], ["N", 0.8282, 0.4986, 0.0154], ["N", 0.0001, 0.8431, 0.0152], ["N", 0.9969, 0.34, 0.011], ["Ga", 0.1681, 0.6665, 0.0534], ["Ga", 0.3322, 0.9991, 0.0532], ["Ga", 0.1675, 0.1676, 0.053], ["Ga", 0.3342, 0.5002, 0.0534], ["Ga", 0.5008, 0.833, 0.0522], ["Ga", 0.4989, 0.3322, 0.053], ["Ga", 0.6676, 0.6673, 0.0526], ["Ga", 0.8339, 0.0005, 0.0523], ["Ga", 0.6671, 0.1669, 0.0543], ["Ga", 0.8326, 0.4994, 0.0545], ["Ga", 0.0001, 0.8352, 0.0544], ["Ga", 0.9992, 0.3339, 0.0525], ["N", 0.0, 0.5, 0.0662], ["N", 0.1667, 0.8333, 0.0662], ["N", 0.0, 0.0, 0.0662], ["N", 0.1667, 0.3333, 0.0662], ["N", 0.3333, 0.6667, 0.0662], ["N", 0.3333, 0.1667, 0.0662], ["N", 0.5, 0.5, 0.0662], ["N", 0.6667, 0.8333, 0.0662], ["N", 0.5, 0.0, 0.0662], ["N", 0.6667, 0.3333, 0.0662], ["N", 0.8333, 0.6667, 0.0662], ["N", 0.8333, 0.1667, 0.0662], ["Ga", 0.0, 0.5, 0.1063], ["Ga", 0.1667, 0.8333, 0.1063], ["Ga", 0.0, 0.0, 0.1063], ["Ga", 0.1667, 0.3333, 0.1063], ["Ga", 0.3333, 0.6667, 0.1063], ["Ga", 0.3333, 0.1667, 0.1063], ["Ga", 0.5, 0.5, 0.1063], ["Ga", 0.6667, 0.8333, 0.1063], ["Ga", 0.5, 0.0, 0.1063], ["Ga", 0.6667, 0.3333, 0.1063], ["Ga", 0.8333, 0.6667, 0.1063], ["Ga", 0.8333, 0.1667, 0.1063], ["N", 0.1667, 0.6667, 0.1194], ["N", 0.3333, 1.0, 0.1194], ["N", 0.1667, 0.1667, 0.1194], ["N", 0.3333, 0.5, 0.1194], ["N", 0.5, 0.8333, 0.1194], ["N", 0.5, 0.3333, 0.1194], ["N", 0.6667, 0.6667, 0.1194], ["N", 0.8333, 1.0, 0.1194], ["N", 0.6667, 0.1667, 0.1194], ["N", 0.8333, 0.5, 0.1194], ["N", 0.0, 0.8333, 0.1194], ["N", 1.0, 0.3333, 0.1194], ["Ga", 0.1667, 0.6667, 0.1594], ["Ga", 0.3333, 1.0, 0.1594], ["Ga", 0.1667, 0.1667, 0.1594], ["Ga", 0.3333, 0.5, 0.1594], ["Ga", 0.5, 0.8333, 0.1594], ["Ga", 0.5, 0.3333, 0.1594], ["Ga", 0.6667, 0.6667, 0.1594], ["Ga", 0.8333, 1.0, 0.1594], ["Ga", 0.6667, 0.1667, 0.1594], ["Ga", 0.8333, 0.5, 0.1594], ["Ga", 0.0, 0.8333, 0.1594], ["Ga", 1.0, 0.3333, 0.1594], ["N", 0.0, 0.5, 0.1725], ["N", 0.1667, 0.8333, 0.1725], ["N", 0.0, 0.0, 0.1725], ["N", 0.1667, 0.3333, 0.1725], ["N", 0.3333, 0.6667, 0.1725], ["N", 0.3333, 0.1667, 0.1725], ["N", 0.5, 0.5, 0.1725], ["N", 0.6667, 0.8333, 0.1725], ["N", 0.5, 0.0, 0.1725], ["N", 0.6667, 0.3333, 0.1725], ["N", 0.8333, 0.6667, 0.1725], ["N", 0.8333, 0.1667, 0.1725], ["Ga", 0.0, 0.5, 0.2126], ["Ga", 0.1667, 0.8333, 0.2126], ["Ga", 0.0, 0.0, 0.2126], ["Ga", 0.1667, 0.3333, 0.2126], ["Ga", 0.3333, 0.6667, 0.2126], ["Ga", 0.3333, 0.1667, 0.2126], ["Ga", 0.5, 0.5, 0.2126], ["Ga", 0.6667, 0.8333, 0.2126], ["Ga", 0.5, 0.0, 0.2126], ["Ga", 0.6667, 0.3333, 0.2126], ["Ga", 0.8333, 0.6667, 0.2126], ["Ga", 0.8333, 0.1667, 0.2126], ["N", 0.1667, 0.6667, 0.2257], ["N", 0.3333, 1.0, 0.2257], ["N", 0.1667, 0.1667, 0.2257], ["N", 0.3333, 0.5, 0.2257], ["N", 0.5, 0.8333, 0.2257], ["N", 0.5, 0.3333, 0.2257], ["N", 0.6667, 0.6667, 0.2257], ["N", 0.8333, 1.0, 0.2257], ["N", 0.6667, 0.1667, 0.2257], ["N", 0.8333, 0.5, 0.2257], ["N", 0.0, 0.8333, 0.2257], ["N", 1.0, 0.3333, 0.2257], ["H", 0.3333, 1.0, 0.2465], ["H", 0.1667, 0.1667, 0.2465], ["H", 0.3333, 0.5, 0.2465], ["H", 0.5, 0.8333, 0.2465], ["H", 0.6667, 0.6667, 0.2465], ["H", 0.6667, 0.1667, 0.2465], ["H", 0.8333, 0.5, 0.2465], ["H", 0.0, 0.8333, 0.2465], ["H", 1.0, 0.3333, 0.2465], ["Mg", 0.4045, 0.8615, 0.8242], ["O", 0.0879, 0.6052, 0.6413], ["Mg", 0.9535, 0.7059, 0.9376], ["B", 0.8054, 0.4508, 0.71], ["B", 0.2844, 0.1113, 0.8541], ["Mg", 0.9315, 0.0304, 0.7843], ["B", 0.1692, 0.0799, 0.949], ["O", 0.1261, 0.898, 0.6908], ["O", 0.9739, 0.2291, 0.6507], ["O", 0.5395, 0.0484, 0.8322], ["B", 0.484, 0.9491, 0.9148], ["B", 0.5716, 0.7915, 0.6358], ["B", 0.8952, 0.1164, 0.8459], ["O", 0.4999, 0.5089, 0.8771], ["Mg", 0.8127, 0.6747, 0.8146], ["O", 0.3515, 0.1942, 0.8314], ["B", 0.8483, 0.8888, 0.8391], ["O", 0.2444, 0.9684, 0.8527], ["O", 0.709, 0.3316, 0.9653], ["N", 0.3792, 0.9717, 0.9287], ["O", 0.6219, 0.0345, 0.9133], ["O", 0.9279, 0.0152, 0.8535], ["O", 0.3616, 0.4725, 0.93], ["O", 0.144, 0.3285, 0.6135], ["B", 0.4826, 0.4696, 0.9383], ["O", 0.8178, 0.7657, 0.9295], ["O", 0.944, 0.1115, 0.6933], ["O", 0.8991, 0.1577, 0.6069], ["O", 0.9329, 0.5512, 0.7052], ["O", 0.0025, 0.7101, 0.8171], ["O", 0.6951, 0.8433, 0.9602], ["O", 0.5703, 0.7638, 0.7481], ["O", 0.3323, 0.1983, 0.7615], ["O", 0.8612, 0.7092, 0.6111], ["N", 0.8584, 0.1143, 0.7575], ["O", 0.8502, 0.4843, 0.6506], ["B", 0.2635, 0.4898, 0.728], ["N", 0.0886, 0.9222, 0.893], ["B", 0.0203, 0.1879, 0.6729], ["O", 0.2023, 0.0319, 0.6504], ["O", 0.57, 0.4368, 0.7807], ["N", 0.3034, 0.1052, 0.9612], ["Mg", 0.3269, 0.489, 0.6309], ["N", 0.5474, 0.1022, 0.6589], ["O", 0.4028, 0.6946, 0.8424], ["O", 0.5075, 0.2277, 0.7296], ["O", 0.5226, 0.095, 0.9662], ["B", 0.8262, 0.4002, 0.821], ["B", 0.066, 0.676, 0.8977], ["O", 0.1695, 0.2494, 0.6727], ["B", 0.1989, 0.1463, 0.7715], ["O", 0.5854, 0.9071, 0.6475], ["O", 0.1946, 0.4763, 0.8493], ["O", 0.358, 0.9667, 0.7054], ["Mg", 0.3262, 0.3549, 0.8947], ["B", 0.8788, 0.2944, 0.8916], ["B", 0.1715, 0.0702, 0.8974], ["O", 0.6121, 0.7752, 0.6109], ["B", 0.061, 0.374, 0.8556], ["O", 0.1699, 0.1293, 0.9231], ["Mg", 0.067, 0.6674, 0.6801], ["O", 0.3253, 0.6189, 0.9619], ["B", 0.96, 0.8256, 0.6237], ["B", 0.5538, 0.0099, 0.6407], ["O", 0.5427, 0.4276, 0.9183], ["O", 0.1272, 0.7418, 0.8732], ["B", 0.1031, 0.9187, 0.664], ["B", 0.4744, 0.7266, 0.7237], ["O", 0.7609, 0.4589, 0.8057], ["N", 0.1997, 0.3633, 0.7172], ["O", 0.1877, 0.3656, 0.9636], ["B", 0.2639, 0.6104, 0.8393], ["Mg", 0.8815, 0.8587, 0.8913], ["B", 0.761, 0.8443, 0.9373], ["B", 0.1783, 0.0492, 0.6229], ["Mg", 0.5535, 0.6514, 0.8488], ["O", 0.5309, 0.4969, 0.9637], ["O", 0.002, 0.2494, 0.8419], ["Mg", 0.4658, 0.1543, 0.6292], ["O", 0.99, 0.674, 0.976], ["B", 0.31, 0.2587, 0.8135], ["O", 0.047, 0.0114, 0.9631], ["O", 0.6124, 0.4413, 0.651], ["B", 0.1904, 0.6815, 0.6207], ["B", 0.5209, 0.4844, 0.8017], ["Mg", 0.0198, 0.1562, 0.7291], ["O", 0.7721, 0.7735, 0.8554], ["O", 0.6723, 0.1566, 0.7337], ["B", 0.749, 0.0448, 0.9098], ["B", 0.9512, 0.5092, 0.6319], ["O", 0.3012, 0.1438, 0.6102], ["O", 0.5098, 0.0145, 0.6126], ["B", 0.5758, 0.4231, 0.6238], ["O", 0.3953, 0.8171, 0.9037], ["O", 0.7037, 0.4878, 0.8817], ["B", 0.6555, 0.3845, 0.7862], ["N", 0.0428, 0.9642, 0.6115], ["B", 0.7221, 0.4303, 0.6624], ["O", 0.259, 0.7301, 0.688], ["B", 0.453, 0.6148, 0.6773], ["B", 0.3721, 0.1805, 0.7362], ["B", 0.5291, 0.8027, 0.7692], ["O", 0.0072, 0.3848, 0.8802], ["O", 0.9642, 0.4821, 0.828], ["O", 0.3837, 0.4007, 0.8096], ["O", 0.279, 0.6333, 0.6125], ["O", 0.7516, 0.2699, 0.8302], ["B", 0.2927, 0.8314, 0.9182], ["O", 0.8559, 0.1635, 0.8985], ["B", 0.0516, 0.6276, 0.8229], ["B", 0.0058, 0.2401, 0.6235], ["O", 0.6068, 0.6049, 0.8143], ["B", 0.2506, 0.9927, 0.7039], ["O", 0.6109, 0.3358, 0.61], ["O", 0.7752, 0.9371, 0.9147], ["O", 0.1878, 0.7918, 0.6098], ["O", 0.7622, 0.1453, 0.9637], ["B", 0.7643, 0.133, 0.7461], ["N", 0.2594, 0.1692, 0.8776], ["O", 0.0798, 0.0695, 0.7578], ["O", 0.4878, 0.8372, 0.7897], ["O", 0.7587, 0.0649, 0.8393], ["O", 0.1977, 0.6718, 0.8247], ["O", 0.4873, 0.4651, 0.6128], ["O", 0.3354, 0.48, 0.6736], ["O", 0.331, 0.6125, 0.7372], ["O", 0.2671, 0.1094, 0.7165], ["B", 0.3959, 0.0629, 0.9509], ["O", 0.9893, 0.8115, 0.6517], ["O", 0.4982, 0.6656, 0.6514], ["N", 0.93, 0.5835, 0.9046], ["O", 0.858, 0.8812, 0.8117], ["B", 0.5858, 0.4794, 0.8917], ["O", 0.7037, 0.3774, 0.6885], ["O", 0.5103, 0.6658, 0.7017], ["B", 0.6433, 0.275, 0.7446], ["B", 0.3542, 0.8356, 0.7021], ["O", 0.7825, 0.3339, 0.8952], ["O", 0.7525, 0.4045, 0.7356], ["B", 0.6743, 0.1967, 0.9626], ["Mg", 0.566, 0.1435, 0.6974], ["O", 0.187, 0.1791, 0.7985], ["B", 0.2863, 0.4884, 0.9529], ["B", 0.6748, 0.126, 0.8331], ["O", 0.1561, 0.736, 0.9215], ["O", 0.6395, 0.2691, 0.7736], ["B", 0.1508, 0.8792, 0.8723], ["B", 0.8087, 0.4715, 0.8939], ["O", 0.4626, 0.8432, 0.7169], ["B", 0.2369, 0.3629, 0.6888], ["O", 0.9327, 0.4482, 0.6077]]}, "structure_after_r2scan": {"lattice_angstrom": [[9.567, 5.524, 0.0], [-9.567, 5.524, 0.0], [0.0, 0.0, 48.874]], "sites_fractional": [["Ga", 0.9954, 0.4967, 0.5722], ["Ga", 0.1707, 0.8298, 0.5735], ["Ga", 0.0033, 0.9968, 0.5751], ["Ga", 0.1618, 0.3321, 0.5746], ["Ga", 0.3307, 0.6654, 0.5746], ["Ga", 0.3286, 0.1655, 0.5717], ["Ga", 0.5019, 0.4971, 0.5745], ["Ga", 0.6631, 0.8287, 0.5749], ["Ga", 0.5031, 0.9997, 0.5762], ["Ga", 0.6634, 0.3337, 0.5741], ["Ga", 0.8397, 0.6748, 0.5745], ["Ga", 0.8411, 0.1657, 0.5733], ["N", 0.1653, 0.6613, 0.56], ["N", 0.3366, 0.0, 0.5614], ["N", 0.1626, 0.1677, 0.5606], ["N", 0.3346, 0.4992, 0.5628], ["N", 0.4973, 0.8321, 0.5618], ["N", 0.4965, 0.3308, 0.56], ["N", 0.667, 0.6638, 0.5615], ["N", 0.8321, 0.9916, 0.5615], ["N", 0.6712, 0.1684, 0.5626], ["N", 0.829, 0.5016, 0.5614], ["N", 0.0068, 0.833, 0.5598], ["N", 0.0014, 0.3352, 0.5594], ["Ga", 0.1666, 0.6661, 0.5207], ["Ga", 0.3339, 0.9994, 0.5213], ["Ga", 0.1652, 0.1667, 0.5209], ["Ga", 0.3334, 0.4998, 0.5218], ["Ga", 0.4996, 0.8335, 0.5216], ["Ga", 0.4997, 0.3334, 0.5206], ["Ga", 0.6671, 0.6664, 0.5215], ["Ga", 0.8333, 0.9981, 0.5215], ["Ga", 0.6672, 0.1669, 0.5218], ["Ga", 0.8324, 0.5008, 0.5212], ["Ga", 0.001, 0.8333, 0.5208], ["Ga", 0.0006, 0.3337, 0.5204], ["N", 0.0, 0.5, 0.5078], ["N", 0.1667, 0.8333, 0.5078], ["N", 0.0, 0.0, 0.5078], ["N", 0.1667, 0.3333, 0.5078], ["N", 0.3333, 0.6667, 0.5078], ["N", 0.3333, 0.1667, 0.5078], ["N", 0.5, 0.5, 0.5078], ["N", 0.6667, 0.8333, 0.5078], ["N", 0.5, 0.0, 0.5078], ["N", 0.6667, 0.3333, 0.5078], ["N", 0.8333, 0.6667, 0.5078], ["N", 0.8333, 0.1667, 0.5078], ["Ga", 0.0, 0.5, 0.4678], ["Ga", 0.1667, 0.8333, 0.4678], ["Ga", 0.0, 0.0, 0.4678], ["Ga", 0.1667, 0.3333, 0.4678], ["Ga", 0.3333, 0.6667, 0.4678], ["Ga", 0.3333, 0.1667, 0.4678], ["Ga", 0.5, 0.5, 0.4678], ["Ga", 0.6667, 0.8333, 0.4678], ["Ga", 0.5, 0.0, 0.4678], ["Ga", 0.6667, 0.3333, 0.4678], ["Ga", 0.8333, 0.6667, 0.4678], ["Ga", 0.8333, 0.1667, 0.4678], ["N", 0.1667, 0.6667, 0.4547], ["N", 0.3333, 1.0, 0.4547], ["N", 0.1667, 0.1667, 0.4547], ["N", 0.3333, 0.5, 0.4547], ["N", 0.5, 0.8333, 0.4547], ["N", 0.5, 0.3333, 0.4547], ["N", 0.6667, 0.6667, 0.4547], ["N", 0.8333, 1.0, 0.4547], ["N", 0.6667, 0.1667, 0.4547], ["N", 0.8333, 0.5, 0.4547], ["N", 0.0, 0.8333, 0.4547], ["N", 1.0, 0.3333, 0.4547], ["Ga", 0.1667, 0.6667, 0.4147], ["Ga", 0.3333, 1.0, 0.4147], ["Ga", 0.1667, 0.1667, 0.4147], ["Ga", 0.3333, 0.5, 0.4147], ["Ga", 0.5, 0.8333, 0.4147], ["Ga", 0.5, 0.3333, 0.4147], ["Ga", 0.6667, 0.6667, 0.4147], ["Ga", 0.8333, 1.0, 0.4147], ["Ga", 0.6667, 0.1667, 0.4147], ["Ga", 0.8333, 0.5, 0.4147], ["Ga", 0.0, 0.8333, 0.4147], ["Ga", 1.0, 0.3333, 0.4147], ["N", 0.0, 0.5, 0.4016], ["N", 0.1667, 0.8333, 0.4016], ["N", 0.0, 0.0, 0.4016], ["N", 0.1667, 0.3333, 0.4016], ["N", 0.3333, 0.6667, 0.4016], ["N", 0.3333, 0.1667, 0.4016], ["N", 0.5, 0.5, 0.4016], ["N", 0.6667, 0.8333, 0.4016], ["N", 0.5, 0.0, 0.4016], ["N", 0.6667, 0.3333, 0.4016], ["N", 0.8333, 0.6667, 0.4016], ["N", 0.8333, 0.1667, 0.4016], ["Ga", 0.0, 0.5, 0.3615], ["Ga", 0.1667, 0.8333, 0.3615], ["Ga", 0.0, 0.0, 0.3615], ["Ga", 0.1667, 0.3333, 0.3615], ["Ga", 0.3333, 0.6667, 0.3615], ["Ga", 0.3333, 0.1667, 0.3615], ["Ga", 0.5, 0.5, 0.3615], ["Ga", 0.6667, 0.8333, 0.3615], ["Ga", 0.5, 0.0, 0.3615], ["Ga", 0.6667, 0.3333, 0.3615], ["Ga", 0.8333, 0.6667, 0.3615], ["Ga", 0.8333, 0.1667, 0.3615], ["N", 0.1667, 0.6667, 0.3484], ["N", 0.3333, 1.0, 0.3484], ["N", 0.1667, 0.1667, 0.3484], ["N", 0.3333, 0.5, 0.3484], ["N", 0.5, 0.8333, 0.3484], ["N", 0.5, 0.3333, 0.3484], ["N", 0.6667, 0.6667, 0.3484], ["N", 0.8333, 1.0, 0.3484], ["N", 0.6667, 0.1667, 0.3484], ["N", 0.8333, 0.5, 0.3484], ["N", 0.0, 0.8333, 0.3484], ["N", 1.0, 0.3333, 0.3484], ["H", 0.3333, 1.0, 0.3276], ["H", 0.1667, 0.1667, 0.3276], ["H", 0.3333, 0.5, 0.3276], ["H", 0.5, 0.8333, 0.3276], ["H", 0.6667, 0.6667, 0.3276], ["H", 0.6667, 0.1667, 0.3276], ["H", 0.8333, 0.5, 0.3276], ["H", 0.0, 0.8333, 0.3276], ["H", 1.0, 0.3333, 0.3276], ["Ga", 0.9973, 0.5097, 0.0014], ["Ga", 0.1469, 0.8213, 0.0004], ["Ga", 0.0063, 0.0056, 0.9999], ["Ga", 0.1697, 0.3427, 0.9996], ["Ga", 0.335, 0.6643, 0.9985], ["Ga", 0.3305, 0.1618, 0.9989], ["Ga", 0.5007, 0.4991, 0.9998], ["Ga", 0.6727, 0.8363, 0.9968], ["Ga", 0.4991, 0.0046, 0.0019], ["Ga", 0.6662, 0.3364, 0.0017], ["Ga", 0.8492, 0.6726, 0.0007], ["Ga", 0.8279, 0.1672, 0.9993], ["N", 0.17, 0.6669, 0.0129], ["N", 0.3243, 0.9898, 0.0129], ["N", 0.1698, 0.175, 0.0125], ["N", 0.3383, 0.5039, 0.014], ["N", 0.5031, 0.8352, 0.0106], ["N", 0.4965, 0.3297, 0.0129], ["N", 0.6737, 0.6687, 0.0108], ["N", 0.8368, 0.0044, 0.0115], ["N", 0.6648, 0.1677, 0.0153], ["N", 0.8311, 0.5008, 0.0147], ["N", 0.9992, 0.8426, 0.0159], ["N", 0.9967, 0.3378, 0.0113], ["Ga", 0.1681, 0.6673, 0.0532], ["Ga", 0.3317, 0.9985, 0.0529], ["Ga", 0.1673, 0.1679, 0.0525], ["Ga", 0.334, 0.5004, 0.0532], ["Ga", 0.5006, 0.8332, 0.052], ["Ga", 0.4989, 0.3325, 0.0529], ["Ga", 0.668, 0.6674, 0.052], ["Ga", 0.834, 0.0004, 0.0521], ["Ga", 0.6669, 0.1669, 0.054], ["Ga", 0.8327, 0.5, 0.0541], ["Ga", 1.0, 0.8347, 0.0545], ["Ga", 0.9993, 0.3335, 0.0524], ["N", 0.0, 0.5, 0.0662], ["N", 0.1667, 0.8333, 0.0662], ["N", 0.0, 0.0, 0.0662], ["N", 0.1667, 0.3333, 0.0662], ["N", 0.3333, 0.6667, 0.0662], ["N", 0.3333, 0.1667, 0.0662], ["N", 0.5, 0.5, 0.0662], ["N", 0.6667, 0.8333, 0.0662], ["N", 0.5, 0.0, 0.0662], ["N", 0.6667, 0.3333, 0.0662], ["N", 0.8333, 0.6667, 0.0662], ["N", 0.8333, 0.1667, 0.0662], ["Ga", 0.0, 0.5, 0.1063], ["Ga", 0.1667, 0.8333, 0.1063], ["Ga", 0.0, 0.0, 0.1063], ["Ga", 0.1667, 0.3333, 0.1063], ["Ga", 0.3333, 0.6667, 0.1063], ["Ga", 0.3333, 0.1667, 0.1063], ["Ga", 0.5, 0.5, 0.1063], ["Ga", 0.6667, 0.8333, 0.1063], ["Ga", 0.5, 0.0, 0.1063], ["Ga", 0.6667, 0.3333, 0.1063], ["Ga", 0.8333, 0.6667, 0.1063], ["Ga", 0.8333, 0.1667, 0.1063], ["N", 0.1667, 0.6667, 0.1194], ["N", 0.3333, 1.0, 0.1194], ["N", 0.1667, 0.1667, 0.1194], ["N", 0.3333, 0.5, 0.1194], ["N", 0.5, 0.8333, 0.1194], ["N", 0.5, 0.3333, 0.1194], ["N", 0.6667, 0.6667, 0.1194], ["N", 0.8333, 1.0, 0.1194], ["N", 0.6667, 0.1667, 0.1194], ["N", 0.8333, 0.5, 0.1194], ["N", 0.0, 0.8333, 0.1194], ["N", 1.0, 0.3333, 0.1194], ["Ga", 0.1667, 0.6667, 0.1594], ["Ga", 0.3333, 1.0, 0.1594], ["Ga", 0.1667, 0.1667, 0.1594], ["Ga", 0.3333, 0.5, 0.1594], ["Ga", 0.5, 0.8333, 0.1594], ["Ga", 0.5, 0.3333, 0.1594], ["Ga", 0.6667, 0.6667, 0.1594], ["Ga", 0.8333, 1.0, 0.1594], ["Ga", 0.6667, 0.1667, 0.1594], ["Ga", 0.8333, 0.5, 0.1594], ["Ga", 0.0, 0.8333, 0.1594], ["Ga", 1.0, 0.3333, 0.1594], ["N", 0.0, 0.5, 0.1725], ["N", 0.1667, 0.8333, 0.1725], ["N", 0.0, 0.0, 0.1725], ["N", 0.1667, 0.3333, 0.1725], ["N", 0.3333, 0.6667, 0.1725], ["N", 0.3333, 0.1667, 0.1725], ["N", 0.5, 0.5, 0.1725], ["N", 0.6667, 0.8333, 0.1725], ["N", 0.5, 0.0, 0.1725], ["N", 0.6667, 0.3333, 0.1725], ["N", 0.8333, 0.6667, 0.1725], ["N", 0.8333, 0.1667, 0.1725], ["Ga", 0.0, 0.5, 0.2126], ["Ga", 0.1667, 0.8333, 0.2126], ["Ga", 0.0, 0.0, 0.2126], ["Ga", 0.1667, 0.3333, 0.2126], ["Ga", 0.3333, 0.6667, 0.2126], ["Ga", 0.3333, 0.1667, 0.2126], ["Ga", 0.5, 0.5, 0.2126], ["Ga", 0.6667, 0.8333, 0.2126], ["Ga", 0.5, 0.0, 0.2126], ["Ga", 0.6667, 0.3333, 0.2126], ["Ga", 0.8333, 0.6667, 0.2126], ["Ga", 0.8333, 0.1667, 0.2126], ["N", 0.1667, 0.6667, 0.2257], ["N", 0.3333, 1.0, 0.2257], ["N", 0.1667, 0.1667, 0.2257], ["N", 0.3333, 0.5, 0.2257], ["N", 0.5, 0.8333, 0.2257], ["N", 0.5, 0.3333, 0.2257], ["N", 0.6667, 0.6667, 0.2257], ["N", 0.8333, 1.0, 0.2257], ["N", 0.6667, 0.1667, 0.2257], ["N", 0.8333, 0.5, 0.2257], ["N", 0.0, 0.8333, 0.2257], ["N", 1.0, 0.3333, 0.2257], ["H", 0.3333, 1.0, 0.2465], ["H", 0.1667, 0.1667, 0.2465], ["H", 0.3333, 0.5, 0.2465], ["H", 0.5, 0.8333, 0.2465], ["H", 0.6667, 0.6667, 0.2465], ["H", 0.6667, 0.1667, 0.2465], ["H", 0.8333, 0.5, 0.2465], ["H", 0.0, 0.8333, 0.2465], ["H", 1.0, 0.3333, 0.2465], ["Mg", 0.4552, 0.8699, 0.8214], ["O", 0.1093, 0.6194, 0.6438], ["Mg", 0.9686, 0.7506, 0.9366], ["B", 0.8229, 0.4716, 0.7105], ["B", 0.2524, 0.1612, 0.856], ["Mg", 0.9852, 0.043, 0.785], ["B", 0.1701, 0.0811, 0.9501], ["O", 0.1688, 0.8868, 0.6865], ["O", 0.9782, 0.2593, 0.6501], ["O", 0.558, 0.0587, 0.8331], ["B", 0.4881, 0.9766, 0.9101], ["B", 0.5892, 0.8031, 0.6358], ["B", 0.9178, 0.1433, 0.8412], ["O", 0.5101, 0.5363, 0.8761], ["Mg", 0.8413, 0.6689, 0.8054], ["O", 0.3286, 0.2574, 0.8354], ["B", 0.8663, 0.9029, 0.8303], ["O", 0.2181, 0.0223, 0.8521], ["O", 0.7015, 0.3314, 0.9648], ["N", 0.3874, 0.0001, 0.925], ["O", 0.6268, 0.0548, 0.9102], ["O", 0.9581, 0.0497, 0.8326], ["O", 0.3518, 0.4871, 0.9276], ["O", 0.152, 0.3386, 0.6133], ["B", 0.4667, 0.4738, 0.9366], ["O", 0.8055, 0.7739, 0.9294], ["O", 0.9675, 0.1615, 0.6944], ["O", 0.9089, 0.166, 0.6069], ["O", 0.9414, 0.5845, 0.7054], ["O", 0.0308, 0.7119, 0.8115], ["O", 0.6872, 0.8559, 0.9599], ["O", 0.6432, 0.7794, 0.7486], ["O", 0.3632, 0.1826, 0.7576], ["O", 0.8699, 0.7181, 0.6114], ["N", 0.9082, 0.1341, 0.7598], ["O", 0.8665, 0.492, 0.6504], ["B", 0.3311, 0.4706, 0.7312], ["N", 0.0742, 0.958, 0.894], ["B", 0.0352, 0.23, 0.6725], ["O", 0.2171, 0.0413, 0.6495], ["O", 0.5985, 0.4266, 0.7788], ["N", 0.3056, 0.1072, 0.9615], ["Mg", 0.3372, 0.4916, 0.6338], ["N", 0.5478, 0.1002, 0.6604], ["O", 0.4302, 0.6995, 0.8407], ["O", 0.5456, 0.2151, 0.728], ["O", 0.5228, 0.0917, 0.9654], ["B", 0.8492, 0.4107, 0.8238], ["B", 0.0636, 0.7157, 0.8944], ["O", 0.1835, 0.2905, 0.669], ["B", 0.2299, 0.1385, 0.7662], ["O", 0.6084, 0.9233, 0.6464], ["O", 0.218, 0.4966, 0.8552], ["O", 0.3539, 0.9189, 0.7158], ["Mg", 0.3111, 0.4205, 0.886], ["B", 0.8898, 0.3182, 0.8942], ["B", 0.1522, 0.1071, 0.9], ["O", 0.6215, 0.7802, 0.6106], ["B", 0.0717, 0.3969, 0.8575], ["O", 0.1665, 0.1482, 0.9274], ["Mg", 0.1032, 0.6717, 0.6845], ["O", 0.3228, 0.6301, 0.9615], ["B", 0.9693, 0.8349, 0.6239], ["B", 0.5605, 0.016, 0.6413], ["O", 0.5438, 0.448, 0.9182], ["O", 0.116, 0.7889, 0.87], ["B", 0.1261, 0.9202, 0.6625], ["B", 0.5269, 0.7185, 0.7273], ["O", 0.7946, 0.4595, 0.8037], ["N", 0.2465, 0.3554, 0.7175], ["O", 0.1824, 0.3783, 0.963], ["B", 0.2897, 0.6231, 0.8411], ["Mg", 0.8648, 0.8576, 0.891], ["B", 0.7534, 0.8566, 0.9369], ["B", 0.1862, 0.0593, 0.6225], ["Mg", 0.5879, 0.6644, 0.8452], ["O", 0.4983, 0.4853, 0.9632], ["O", 0.0221, 0.2795, 0.8419], ["Mg", 0.4618, 0.1546, 0.6318], ["O", 0.9932, 0.6901, 0.9742], ["B", 0.3152, 0.2829, 0.8092], ["O", 0.0483, 0.9895, 0.9637], ["O", 0.6334, 0.4593, 0.6511], ["B", 0.2056, 0.6903, 0.6217], ["B", 0.5453, 0.4824, 0.7975], ["Mg", 0.0523, 0.1652, 0.7286], ["O", 0.7912, 0.8211, 0.852], ["O", 0.7316, 0.1764, 0.732], ["B", 0.755, 0.0662, 0.91], ["B", 0.974, 0.5236, 0.6334], ["O", 0.308, 0.1565, 0.6098], ["O", 0.5092, 0.019, 0.6135], ["B", 0.5869, 0.4311, 0.6244], ["O", 0.3951, 0.853, 0.8964], ["O", 0.7001, 0.497, 0.8816], ["B", 0.6868, 0.3786, 0.785], ["N", 0.0515, 0.9724, 0.6113], ["B", 0.7415, 0.4461, 0.6625], ["O", 0.2756, 0.689, 0.6968], ["B", 0.4958, 0.6274, 0.6785], ["B", 0.4082, 0.1673, 0.7325], ["B", 0.6045, 0.8212, 0.7697], ["O", 0.0176, 0.4045, 0.882], ["O", 0.9864, 0.4959, 0.8321], ["O", 0.4012, 0.4143, 0.799], ["O", 0.2929, 0.641, 0.6135], ["O", 0.7643, 0.2884, 0.8357], ["B", 0.2964, 0.8662, 0.9127], ["O", 0.8683, 0.1891, 0.9024], ["B", 0.0775, 0.6373, 0.823], ["B", 0.0131, 0.2569, 0.6232], ["O", 0.633, 0.5937, 0.8126], ["B", 0.282, 0.9721, 0.7038], ["O", 0.6149, 0.3378, 0.6109], ["O", 0.7735, 0.9529, 0.9147], ["O", 0.1971, 0.7959, 0.61], ["O", 0.7659, 0.1532, 0.9634], ["B", 0.8192, 0.1538, 0.7465], ["N", 0.224, 0.2129, 0.88], ["O", 0.1105, 0.0581, 0.753], ["O", 0.5625, 0.8546, 0.7904], ["O", 0.7786, 0.0889, 0.8452], ["O", 0.222, 0.6811, 0.8266], ["O", 0.4965, 0.4718, 0.6136], ["O", 0.3857, 0.4878, 0.6757], ["O", 0.4161, 0.5841, 0.7426], ["O", 0.313, 0.1038, 0.711], ["B", 0.4004, 0.0727, 0.9499], ["O", 0.0031, 0.8226, 0.6514], ["O", 0.5201, 0.6817, 0.6524], ["N", 0.9304, 0.6199, 0.9023], ["O", 0.8699, 0.859, 0.8045], ["B", 0.5836, 0.4934, 0.8916], ["O", 0.7243, 0.3916, 0.6887], ["O", 0.565, 0.6837, 0.7018], ["B", 0.6799, 0.2746, 0.7437], ["B", 0.3637, 0.7976, 0.7118], ["O", 0.7972, 0.3624, 0.8977], ["O", 0.7767, 0.4139, 0.7358], ["B", 0.6732, 0.1987, 0.9621], ["Mg", 0.6346, 0.1738, 0.6949], ["O", 0.2117, 0.181, 0.7925], ["B", 0.2815, 0.4998, 0.9517], ["B", 0.6914, 0.1425, 0.8374], ["O", 0.1608, 0.7721, 0.9172], ["O", 0.6753, 0.264, 0.7728], ["B", 0.1352, 0.9247, 0.8715], ["B", 0.8126, 0.4959, 0.8942], ["O", 0.4774, 0.8128, 0.7259], ["B", 0.272, 0.3747, 0.6887], ["O", 0.9622, 0.4675, 0.6088]]}, "definitions": "The barrier for holes is the channel's valence edge less the insulator's, and that for electrons is the insulator's conduction edge less the channel's. By our own rule, the glass's valence edge passes over one filled level for every 20 anions, which in oxides usually puts it 0.2 to 0.7 eV under the highest, and with nitrogen can put it further. Its conduction edge passes over up to as many empty levels that are spread over fewer than ten atoms.", "run_times": ["r²SCAN and HSE06 on the channel's crystal (4 atoms): 11 s on 16 vCPUs (Intel Xeon).", "melt, quench and vibrations of the glass with PET-MAD, 6 runs (140 atoms): 2,508 to 3,139 s each on 4 vCPUs (AMD EPYC).", "r²SCAN relaxation of the glass in the DFT code, 6 runs (140 atoms): 161 to 711 s each on 16 vCPUs (AMD EPYC, Intel Xeon).", "levels of the glass in the DFT code, once with HSE06 and twice with dielectric-dependent PBE0, 6 runs (140 atoms): 285 to 620 s each on 16 vCPUs (AMD EPYC, Intel Xeon).", "melt and quench of the insulator on the channel with PET-MAD, 10 runs (319 atoms): 1,240 to 3,210 s each on 16 vCPUs (AMD EPYC, Intel Xeon).", "r²SCAN relaxation of the stack in the DFT code, 10 runs (409 atoms): 488 to 840 s each on 16 vCPUs (AMD EPYC)."]}